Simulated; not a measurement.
{"property": "core-level binding energies and their shifts (XPS)", "surface": "amorphous Al₂O₃ with 7.2 OH per nm²", "species": "pyridine (pyridine), adsorbed whole. Its N is bonded to 1 Al of the surface.", "structure_from": "r²SCAN+rVV10 in our DFT code relaxed it, after a search with a learned potential. It's the lowest structure found in which the adsorbate stays whole, and its reactions, which may lead lower, weren't searched for. In that functional it lies at -1.46 eV from the clean slab and the free adsorbate.", "series": ["Core levels after adsorption of aromatic rings on amorphous Al₂O₃ with 7.2 OH per nm², changing the ring", "Core levels after adsorption of pyridine on hydroxylated amorphous oxides, changing the oxide", "Core levels after adsorption of pyridine on hydroxylated Al₂O₃, changing its form and face", "Core levels after adsorption of pyridine on amorphous Al₂O₃, changing how the surface is ended"], "slab": "The slab was cut from a glass that the learned potential PET-MAD-S 1.6 quenched from the melt, and that r²SCAN+rVV10 relaxed to zero stress. Its lower part is held, and carries three split water molecules. That potential placed the water, and annealed the slab, and r²SCAN+rVV10 then chose among several forms. Here its cell has 36 Al, 61 O, 19 H, 5 C and N in all, on 1.11 nm², which makes 0.90 of the added species per nm². This is one patch of 1.1 nm² of one glass, whose sites differ from each other and from other patches'. The clean face is metastable, as a rearranged form of a slab of 111 atoms lies about 1.0 eV lower in r²SCAN+rVV10.", "definition": "A binding energy is the energy that takes one electron out of that atom's core shell, with the other electrons relaxed and the nuclei held, as in the main line of an X-ray photoelectron spectrum (XPS). It counts from the clean face's vacuum level, with the substrate's own lines held where they are on the clean face, as spectra are aligned in practice. A measured spectrum counts from the sample's Fermi level, and so lies several eV lower, so it's the distances between the lines here, the substrate's included, that compare with one. A shift is this line less the other, so that a positive one is a higher binding energy. Its initial-state part is the change in the depth of the shell's Kohn–Sham level without a hole, and its final-state part is the rest, which is negative where the hole is better screened. Satellites, multiplets and vibrations are left out.", "method": "Plane-wave PAW DFT in VASP 6.6.1, in r²SCAN, HSE06 and PBEsol, all on that one structure, with a cutoff of 450 eV, real-space projectors, Gaussian smearing of 0.05 eV, the Γ point, and the Coulomb kernel cut off across the vacuum. The PAW files are Al_GW, O, H, C and N_GW. Each energy is the difference of two self-consistent total energies, with and without the hole (ΔSCF). The hole is spherical and has no spin, and the rest of the core is frozen. The runs have no spin. The electron leaves the slab. Our own classical correction turns the thin slab, with a hole in every cell, into a thick solid with one hole. It treats the hole as a charge in a layered dielectric (after Komsa and Pasquarello, Phys. Rev. Lett. 110, 095505, 2013), whose permittivity is the slab's own answer to a field in r²SCAN. With a hole the bands' fillings are held, with few or no empty bands, so VASP's warnings of too few bands and of their order are expected. The energy is minimised until a step gains under 3 meV, or for at most 16 steps (twice, if those still gain over 30), in PBEsol from the ground state's orbitals, and then in each other functional from the last one's. That aims at the state which grows out of the ground state, though where the hole pulls an empty level down, electrons can drift into it. Charges are Bader's, from critic2, and count the hole's own. They're only a rough guide to a shift, since a hole makes its atom's basin swell, and the border between two atoms of one element moves easily. So a species' gain of Bader electrons overstates what the hole draws from the slab, most of all where its atom is bonded to the surface. A bond here is a distance within about 0.4 Å of the sum of two covalent radii.", "scale": "The calculation gives only differences, so each functional is made to match one measured line of each element, which no shift depends on: N 1s at 405.52 eV in NH3 gas (as given by Jana and Herbert, 2023); C 1s at 290.84 eV in CH4 gas (as given by Wang and Chong, 2025); Al 2p3/2 at 72.7 eV from the Fermi level in aluminium (as given by Preobrajenski et al., 2021), with HSE06 made to match r²SCAN on AlCl3 gas instead; O 1s at 539.9 eV in H2O gas (as given by Ozaki et al., 2016). ", "known_errors": "Our lab check was on OH, water and small molecules on oxides, half of them on TiO₂. r²SCAN missed 14 measured shifts between two lines of one element in one sample by 0.30 eV on average, or 11% of their mean size (HSE06 by 0.31 eV and PBEsol by 0.29 eV), and by 1.1 at most, and had the right sign in 14 of the 14 of 0.2 eV or more. It missed 4 distances between lines of unlike elements by 0.34 eV on average, or 0.16% (HSE06 by 0.26 eV and PBEsol by 0.53 eV), and by 0.5 at most. That met our own marks. The scale of Al is set in a metallic crystal, and carries over to other materials less well. On such scales r²SCAN's binding energies of gases were off from measurements by -0.1 to +0.1 eV for Sn, -1.2 to -0.3 eV for Ti, -1.1 to -0.3 eV for Cr, +0.3 to +0.4 eV for Fe and +0.2 to +0.9 eV for Co (at most 0.3%), and no other element was tested. A distance between such a line and another element's has that error too, and shifts between like compounds should be surer. On the molecules by which we chose the PAW files, r²SCAN's shifts differed on average from those of all-electron PySCF, whose whole core relaxes, by 0.04 eV for N (1%; 8 molecules; 0.02 eV in the final-state part alone), 0.05 eV for C (1%; 10 molecules; 0.03 eV in the final-state part alone), 0.15 eV for Al (6%; 6 molecules; 0.09 eV in the final-state part alone) and 0.03 eV for O (2%; 8 molecules; 0.05 eV in the final-state part alone). In tests on a few insulators and semiconductors, a line moved by 0.03 eV on average and 0.16 at most with the holes twice as far apart, at the same coverage (21 holes, in PBEsol); by 0.03 eV on average and 0.10 at most with a thicker slab (9 holes, in PBEsol); by 0.01 eV on average and 0.08 at most with a finer k-mesh (15 holes, in PBEsol); by 0.03 eV on average and 0.13 at most with a cutoff of 600 eV and exact projectors (9 holes, in r²SCAN). Between our thin slabs of one compound, the distance of the substrate's own lines from each other varies by up to about 0.4 eV (0.7 in SrTiO₃). No shift of a surface species from a free molecule was checked against measurements, and such a one also has the error of the face's vacuum level. The lines are for this coverage, and include the field of the species in the other cells. In three PBEsol tests outside metals, a quarter of the coverage moved a line by 0.14 to 0.37 eV, or 14 to 27% of the species' change to the vacuum level. A line also depends on its structure: bonds 0.02 Å shorter moved one molecule's Hf 4f by 0.22 eV.", "substrate": {"about": "Its own lines are of a hole on one atom near the clean slab's middle, which is only 5 Å under its outermost atoms, moved by their initial-state shifts to the mean of that element's atoms there.", "binding_energy_eV": {"Al 2p3/2": {"r²SCAN": 79.2, "HSE06": 79.16, "PBEsol": 78.93}, "O 1s": {"r²SCAN": 536.03, "HSE06": 535.99, "PBEsol": 536.04}}, "standard_deviation_of_those_atoms'_levels_in_r²SCAN_eV": {"Al": 0.38, "O": 0.44}, "electronic_permittivity_in_the_slab's_middle_in_r²SCAN": 2.8, "change_of_the_vacuum_level_from_the_clean_face's_in_r²SCAN_eV": -1.05}, "lines": [{"line": "N 1s", "atom": "N1", "which_is": "N in pyridine, bonded to 2 C, and to Al of the surface", "atoms_like_it_with_itself": 1, "bond_lengths_ang": {"C": [1.34, 1.34], "surface Al": [2.04]}, "height_over_the_clean_face's_outermost_heavy_atom_ang": 0.1, "binding_energy_eV": {"r²SCAN": 405.54, "HSE06": 405.61, "PBEsol": 405.57}, "shifts": [{"from": "free pyridine's N bonded to 2 C", "eV": {"r²SCAN": 0.96, "HSE06": 0.99, "PBEsol": 0.89}, "initial-state_part_in_r²SCAN_eV": 2.01, "final-state_part_in_r²SCAN_eV": -1.05}], "in_r²SCAN": {"bader_charge_without_and_with_the_hole_e": [-1.43, -1.25], "species'_gain_of_bader_electrons_with_the_hole": 0.1, "correction_for_the_hole's_images_already_included_eV": 3.14}}, {"line": "C 1s", "atom": "C2", "which_is": "C in pyridine, bonded to H, N and C", "atoms_like_it_with_itself": 2, "bond_lengths_ang": {"H": [1.09], "N": [1.34], "C": [1.38]}, "height_over_the_clean_face's_outermost_heavy_atom_ang": 0.9, "rerun": "So r²SCAN and HSE06 were run again from r²SCAN's own ground state, which stops sooner, with less of that transfer, and those are the values here. Where a transfer is real, the first value may be the better one. PBEsol's correction for the images takes the new dipole too. At first r²SCAN gave 291.33 eV.", "doubt": "Its energy was slow to settle, probably as electrons drifted into a level that the hole pulls down. So every functional's value may include some or all of that transfer, and a measured line may be split, or lie higher. ", "binding_energy_eV": {"r²SCAN": 291.58, "HSE06": 291.69, "PBEsol": 291.51}, "shifts": [{"from": "free pyridine's C bonded to H, N and C", "eV": {"r²SCAN": 0.24, "HSE06": 0.3, "PBEsol": 0.11}, "initial-state_part_in_r²SCAN_eV": 1.23, "final-state_part_in_r²SCAN_eV": -0.99}], "in_r²SCAN": {"bader_charge_without_and_with_the_hole_e": [0.43, -0.69], "species'_gain_of_bader_electrons_with_the_hole": 0.12, "range_of_the_like_atoms'_initial-state_shifts_from_this_one_eV": [0.0, 0.06], "correction_for_the_hole's_images_already_included_eV": 3.18}}, {"line": "C 1s", "atom": "C3", "which_is": "C in pyridine, bonded to H and 2 C", "atoms_like_it_with_itself": 3, "bond_lengths_ang": {"H": [1.08], "C": [1.38, 1.39]}, "height_over_the_clean_face's_outermost_heavy_atom_ang": 1.8, "binding_energy_eV": {"r²SCAN": 291.02, "HSE06": 291.1, "PBEsol": 291.03}, "shifts": [{"from": "free pyridine's C bonded to H and 2 C (the one at 290.70 eV in r²SCAN, 1.39 and 1.39 Å from its heavy neighbours)", "eV": {"r²SCAN": 0.32, "HSE06": 0.35, "PBEsol": 0.23}, "initial-state_part_in_r²SCAN_eV": 1.16, "final-state_part_in_r²SCAN_eV": -0.84}], "in_r²SCAN": {"bader_charge_without_and_with_the_hole_e": [0.12, -1.25], "species'_gain_of_bader_electrons_with_the_hole": 0.1, "range_of_the_like_atoms'_initial-state_shifts_from_this_one_eV": [-0.01, 0.33], "correction_for_the_hole's_images_already_included_eV": 3.22}}, {"line": "Al 2p3/2", "atom": "Al4", "which_is": "surface Al bonded to 5 O, and to N of the species", "atoms_like_it_with_itself": 1, "bond_lengths_ang": {"O": [1.83, 1.88, 1.89, 1.96, 2.15], "species N": [2.04]}, "height_over_the_clean_face's_outermost_heavy_atom_ang": -1.9, "binding_energy_eV": {"r²SCAN": 79.68, "HSE06": 79.65, "PBEsol": 79.38}, "shifts": [{"from": "the substrate's own line", "eV": {"r²SCAN": 0.48, "HSE06": 0.49, "PBEsol": 0.45}, "initial-state_part_in_r²SCAN_eV": 0.45, "final-state_part_in_r²SCAN_eV": 0.03}], "in_r²SCAN": {"bader_charge_without_and_with_the_hole_e": [2.51, 2.94], "correction_for_the_hole's_images_already_included_eV": 2.84}}], "agreement_of_the_functionals": {"shifts_whose_sign_they_agree_on": 4, "shifts_whose_sign_they_disagree_on": 0, "their_mean_span": "0.12 eV, or 23% of the shifts' mean size"}, "clean_face's_top_atoms'_binding_energies_in_r²SCAN_eV": ["Al bonded to 5 O, 1.4 Å deep: 79.40", "Al bonded to 5 O, 3.2 Å deep: 79.84", "Al bonded to 6 O, 2.8 Å deep: 79.67", "Al bonded to 4 O, 3.0 Å deep: 79.31"], "structure": {"about": "In Å, with z along the outward normal. The atoms with lines are numbered, and the rest of the species and the slab's nearest atoms follow.", "cell_ang": [[10.363, 0.0, 0.0], [-0.074, 10.699, 0.0], [0.0, 0.0, 26.0]], "atoms": ["N1 0.00 0.00 0.00", "C2 0.64 -0.78 0.88", "C3 -1.40 0.80 1.76", "Al4 0.62 0.00 -1.94", "C -0.76 -0.02 2.67", "C -1.00 0.78 0.43", "C 0.29 -0.82 2.22", "H -1.05 -0.03 3.71", "H -2.21 1.46 2.05", "H -1.47 1.42 -0.30", "H 1.47 -1.37 0.50", "H 0.83 -1.47 2.89", "O 1.67 -1.50 -1.94", "O 1.99 1.17 -1.40", "O -0.94 -0.95 -2.44", "O -0.50 1.51 -2.49", "O 1.63 0.31 -3.81", "O 3.09 -3.12 -0.01", "H 1.72 2.01 -0.99", "Al -1.82 0.48 -3.03", "Al 2.22 -3.14 -1.50", "H -4.14 2.18 -0.10", "H 3.92 -2.64 0.04", "O -3.87 2.91 -0.65", "Al 2.62 -1.27 -3.53", "Al 2.99 1.38 -2.92", "O -3.47 0.91 -2.48", "H -0.20 -3.76 -0.73", "O 0.66 -4.09 -1.00", "Al -0.93 -2.29 -3.58", "Al 0.10 2.83 -3.46", "O 0.72 -2.51 -4.14", "O 3.94 -0.15 -2.82", "O 1.85 3.01 -3.38"]}, "run_times": ["the ground state of a slab in VASP, in PBEsol and then r²SCAN and then HSE06, with its answer to a field (122 atoms): 733 s on 16 vCPUs (AMD EPYC).", "a core hole of a slab in VASP, in PBEsol and then r²SCAN and then HSE06, 4 runs (122 atoms): 363 to 1,050 s each on 16 vCPUs (AMD EPYC, Intel Xeon).", "a core hole of a slab in VASP, in r²SCAN and then HSE06 (122 atoms): 630 s on 16 vCPUs (Intel Xeon)."]}